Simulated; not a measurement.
{"formula": "Sr2Fe2F10·H2O", "space_group": "Cmce", "property": "magnetic ordering temperature, exchange couplings and magnons", "method": {"name": "r²SCAN+U (U = 2.5 eV on Fe) fit to collinear orders' energies, with a classical Monte Carlo", "program": "The DFT code and UppASD 6.0.2", "known_error": "On oxides and fluorides with a U it was mostly too low, and came within a quarter of the measured ordering temperature for 7 of 9 in our first test but only 1 of 11 in a second, where it gave 0.1 to 2 times the measured one, and it was far too high for a ferromagnetic iodide."}, "notes": ["These values belong to the calculated collinear order, which may well not be the real one, and another order would have others.", "The couplings are from the energies of collinear orders, with the relaxed crystal held. 11 runs were made, in cells of up to 68 atoms. The k-meshes have 27 points.", "The Curie–Weiss temperature is much rougher than an ordering temperature, and can have the wrong sign where couplings compete.", "A coupling's neighbours are the number of such pairs that an atom of its first site has, on average.", "With the same couplings, quantum spins S would have mean-field and Curie–Weiss temperatures (S + 1)/S times as large as these classical ones.", "With a U the couplings and magnons may still be too strong. Classical spins order too low, which can hide that in the temperature.", "An element's sites are numbered as they come in the structure.", "The remaining notes are on the crystal's structure and ground state.", "In our tests on five chlorides and bromides, the gap in r²SCAN with a U was up to 1.5 eV too narrow. We have tested no fluoride, whose gap may be several eV too narrow.", "r²SCAN+U can choose the wrong magnetic order, or give one to a crystal that really has none."], "caution": "Some of these results are doubtful; see the notes after them.", "values": {"neel_temperature_K": null, "mean_field_temperature_K": 161, "curie_weiss_temperature_K": -83, "model_keeps_the_order": true, "magnon_bandwidth_meV": 17, "mean_spins_with_what_they_induce_μB": {"Fe1": 5.0, "Fe2": 5.0}, "chief_couplings": [{"pair": "Fe1–Fe1", "distance_Å": 3.93, "neighbours": 2, "spins": "opposed", "J_meV": -20.8}, {"pair": "Fe1–Fe1", "distance_Å": 5.56, "neighbours": 2, "spins": "opposed", "J_meV": -0.02}, {"pair": "Fe1–Fe2", "distance_Å": 4.88, "neighbours": 2, "spins": "half opposed", "J_meV": 0.05}, {"pair": "Fe1–Fe2", "distance_Å": 5.12, "neighbours": 2, "spins": "half opposed", "J_meV": -0.22}, {"pair": "Fe2–Fe2", "distance_Å": 5.63, "neighbours": 2, "spins": "opposed", "J_meV": -0.3}, {"pair": "Fe2–Fe2", "distance_Å": 6.03, "neighbours": 2, "spins": "opposed", "J_meV": -0.07}]}, "structure": {"cell": {"a": 7.859, "b": 19.789, "c": 10.789}, "sites": [["Sr", "8e", 0.25, 0.2202, 0.25], ["Sr", "8f", 0, 0.1195, 0.5466], ["Fe", "8e", 0.25, 0.0342, 0.25], ["Fe", "8f", 0, 0.1822, 0.9369], ["O", "8f", 0, 0.0824, 0.9545], ["H", "16g", 0.1024, 0.0588, 0.9246], ["F", "8f", 0, 0.029, 0.212], ["F", "8f", 0, 0.18, 0.7536], ["F", "8f", 0, 0.1992, 0.1129], ["F", "8f", 0, 0.2189, 0.3986], ["F", "16g", 0.2001, 0.1055, 0.3649], ["F", "16g", 0.2112, 0.0342, 0.6248], ["F", "16g", 0.2416, 0.1885, 0.9218]], "relaxed_in": "r²SCAN+U (U = 2.5 eV on Fe)", "starting_structure": "a measured one from the Crystallography Open Database"}, "ground_state": {"method": "r²SCAN+U", "program": "dft", "energy_above_hull_meV_per_atom": 0, "magnetic_order": "antiferromagnetic", "kind_of_order_is_decided_in_this_method": false}, "notes_on_the_results": {"notes": ["They are fitted to E = −Σ J e·e over pairs of unit vectors, so a positive J favours parallel spins. There are 7 couplings, out to 6.0 Å, which take in those of longer bonds. Of the couplings, 1 is too small to tell from none, and taken as none. The fit misses the energies by 0.01 meV per spin, where those energies span 21 meV per spin.", "All of one atom's couplings add up to: Fe1 +41.7, Fe2 +0.74 meV. In such a sum each counts as positive where it favours this order. In the model, parallel spins lie 21 meV per spin above this order, with the structure held.", "This order isn't quite stable in the model, but cooling it in UppASD finds nothing that is lower by a thousandth of its energy.", "In a classical Monte Carlo (UppASD) it orders at 4.8 K, against 161 K in mean field. Its couplings of over a twentieth of the strongest join the spins only into chains. The Monte Carlo's figure then rests on what little holds the order together, and on the shape of the sample that was simulated, so it isn't given as a value. Whether and where the real crystal orders would also depend on quantum fluctuations and on the anisotropy, which is left out.", "The magnons are from linear spin-wave theory without anisotropy, and a softer mode lies below the long waves, so no speed is given for them.", "The remaining notes are on the crystal's structure and ground state.", "The magnetic order is undecided, since the lowest states are too close to rank with confidence."]}, "run_times": {"this_property": ["r²SCAN+U single point, 11 runs (68 atoms, 3×3×3 k-mesh, spin-polarised): 40 s to 2.1 min each on 16 vCPUs (Intel Xeon), summing to 13 min.", "UppASD, classical Heisenberg Monte Carlo temperature scan with the model's ground state and spin waves (8 spins and 32 couplings per cell, supercells of some thousands of spins): 37 s on 16 vCPUs (AMD EPYC).", "Together these used 3.6 vCPU-hours."]}}